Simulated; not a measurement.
{"film": "amorphous In–Ga–Zn oxide (In:Ga:Zn = 2:1:3)", "defect": "an oxygen vacancy", "method": "Plane-wave PAW DFT in VASP 6.6.1, with the potentials In_d, Ga_d_GW, Zn, O and H, at 450 eV, in a periodic amorphous cell of about 72 metal atoms, made self-consistent at the one k-point (¼, ¼, ¼). Each run begins with a rough one in PBEsol, which in a charged cell gives a BRMIX warning, as it starts from neutral atoms. Every run is a single point at a structure that r²SCAN relaxed in our DFT code, in a cell that a learned potential had quenched. A defect's structure is a minimum from a search about one site. It needn't be the lowest there, nor its charge the stable one. The cell has one defect for about 100 O, and a uniform background cancels any charge. Its O are matched to the perfect film's by the least movement, which also names any vacant site, and a distance from the defect is from the nearest of that site and its H. The O K edge is the absorption of X-rays by one O's 1s electron, in the dipole approximation, as the mean of three polarisations. The cell is made self-consistent, without spin, with a whole 1s electron or half of one taken from that O and from the cell, in the meta-GGA r²SCAN or LAK. With that density held, the empty levels are found at four special k-points. A line's energy is its level, plus the cost in total energy of the whole hole in the same functional, plus one constant for each method, which puts crystalline ZnO's highest peak at 537.6 eV, the median of seven published spectra, which span 1.1 eV. Lines are Gaussians, 1 eV wide at half height, and there are no vibrations or excitations of a second electron. Everything is for 528 to 548 eV. The edge is where the cross-section first reaches 0.25 Mb, the mean energy is weighted by it, and a peak is a maximum that stands out by 3% of the highest. An initial-state shift is the depth of r²SCAN's 1s level with no hole, less the mean in the perfect cell. For that, the levels of the half of the atoms that lie furthest from the defect are aligned with the perfect cell's. The O is the hydroxyl's, or at a vacancy the one within 4 Å whose level the vacancy changes most, up or down. It's compared with the O at the same site of the perfect film. A film's spectrum would be the mean over all its O. The initial-state shifts aren't corrected for the charged defect's periodic images or background. In, Ga and Zn count as bonded to O within 2.65, 2.35 and 2.5 Å, and to H within 2.45, 2.2 and 2.25, and H to O within 1.3.", "film's_making": "The film is modelled by 7 cubic, periodic and stoichiometric cells of 162 atoms, with no surface and no hydrogen of their own. A learned potential cooled each from a melt, at 10 K/ps from 1,900 to 700 K, at no pressure. 3 more of this film's cells were dropped for beginning to crystallise. r²SCAN relaxed the cells to zero pressure, though a cube keeps a shear stress of about 1 GPa, and aged them: it put a vacancy (neutral, and +2) or a proton at each O, or a hydride beside each metal atom, relaxed, undid that and relaxed again, and kept any form that was over 0.04 eV lower with no O–O or metal–metal bond. A wider search can still find lower ones. A sputtered or ALD film isn't made so, and its structure may differ.", "known_errors": "At three sites in r²SCAN with a whole hole, a 3×3×3 mesh in place of the four k-points changed the cross-section by 1% on average, and moved the edge and peaks by at most 0.1 eV, though a faint peak can come or go. No larger cell was tried, and no second code has repeated a spectrum.", "lab_check": "Six measured peaks of crystalline β-Ga₂O₃, In₂O₃ and Mg(OH)₂ were compared with our nearest ones. On the scale that we had fixed beforehand, from the highest peaks of ZnO and MgO, r²SCAN's with a whole hole were 1.0 eV off on average, or 30% of the peaks' spacing, which misses our bar of 15%. That matched different peaks of MgO, so after seeing the spectra we set the scale here on ZnO alone. On it the miss is 0.5 eV (15%) with a whole hole in either functional, which is no fresh test. Half a hole does as well on the oxides, but gives no separate first peak in the hydroxide. The heights weren't checked, and we found no measured spectrum of a film like these or of a defect.", "series": "O K edges: oxygen vacancies in amorphous In–Ga–Zn oxide (In:Ga:Zn = 2:1:3)", "cell": {"name": "cell 3, site 74", "atoms_with_no_defect": "In24 Ga12 Zn36 O90", "side_Å": 12.69, "film's_density_g/cm³": 6.06}, "charge": "+2", "metals_about_the_vacant_site_in_the_perfect_film": "GaZn3", "atoms_within_4_Å_of_the_defect_or_described_below,_by_their_numbers_in_this_cell,_xyz_in_Å": "the vacant site: 0.00 0.00 0.00; O 117: 1.07 -1.28 0.77; Zn 54: 0.41 1.10 -1.86; Ga 26: 0.59 -1.97 -0.90; Zn 69: 1.78 0.50 1.28; O 73: 1.24 -0.67 -2.08; Zn 61: -2.28 0.98 0.69; O 137: -1.26 -2.07 -0.86; O 128: -1.11 1.98 1.67; O 155: 1.36 2.49 -1.10; O 152: -1.19 0.93 -2.75; Ga 29: 0.60 -1.89 2.48; Ga 24: -2.13 -2.28 0.77; O 94: -3.05 -0.72 1.15; O 143: 3.31 0.57 0.08; O 151: 0.95 -0.19 3.24; O 139: 1.67 2.28 1.97; In 14: 0.50 3.45 0.68; Zn 59: -0.50 1.11 3.39; O 160: -1.03 -2.67 2.23; In 9: 3.32 -0.49 -1.75; O 95: -3.68 1.36 -0.50; Zn 52: -2.95 1.35 -2.29", "about_this_form": ["A wider search in r²SCAN has since found a lower form at this site and charge.", "The film doesn't go back once this defect is undone, so its changes include a lasting rearrangement."], "O": "atom 128", "is": "the most changed O within 4 Å", "neighbours_(and_how_many_O_each_metal_has)": "Zn at 1.83 Å (3 O), Zn at 1.96 Å (4 O), Zn at 2.02 Å (4 O), In at 2.40 Å (6 O)", "from_the_defect_Å": 2.82, "in_the_perfect_film": "Zn at 1.95 Å (4 O), Zn at 1.96 Å (4 O), Zn at 1.96 Å (4 O), In at 2.39 Å (6 O)", "moved_from_there_Å": 0.14, "initial-state_shift_in_r²SCAN_eV": 0.8, "of_which_the_change_from_the_perfect_film_eV": 0.97, "absorption_in_the_perfect_film": {"cross-section_in_Mb_at_every_0.5_eV_from_528_eV": {"r²SCAN, whole hole": "0.00 0.00 0.00 0.00 0.00 0.02 0.08 0.20 0.33 0.47 0.72 0.90 0.85 0.88 0.94 0.79 0.66 0.68 0.78 0.86 0.86 0.79 0.66 0.59 0.58 0.54 0.49 0.42 0.39 0.38 0.37 0.34 0.32 0.31 0.32 0.37 0.40 0.36 0.33 0.35 0.38", "r²SCAN, half a hole": "0.00 0.00 0.00 0.01 0.02 0.07 0.15 0.25 0.32 0.46 0.66 0.83 0.95 0.99 0.91 0.77 0.75 0.80 0.89 0.98 1.03 1.00 0.91 0.83 0.79 0.72 0.60 0.54 0.53 0.49 0.43 0.40 0.39 0.37 0.42 0.47 0.43 0.39 0.39 0.42 0.42", "LAK, whole hole": "0.00 0.00 0.00 0.00 0.01 0.03 0.10 0.21 0.34 0.49 0.76 0.89 0.82 0.88 0.91 0.74 0.62 0.66 0.75 0.84 0.84 0.76 0.63 0.57 0.56 0.53 0.48 0.41 0.37 0.37 0.36 0.33 0.31 0.31 0.32 0.37 0.39 0.36 0.33 0.33 0.38"}, "peaks_in_eV_(and_Mb)": {"r²SCAN, whole hole": "533.5 (0.90), 534.9 (0.95), 537.7 (0.87), 545.9 (0.40)", "r²SCAN, half a hole": "534.4 (0.99), 538.1 (1.03), 545.5 (0.47)", "LAK, whole hole": "533.4 (0.89), 534.8 (0.92), 537.7 (0.85), 545.9 (0.40)"}, "edge_eV": {"r²SCAN, whole hole": 531.7, "r²SCAN, half a hole": 531.52, "LAK, whole hole": 531.64}, "mean_energy_eV": {"r²SCAN, whole hole": 538.48, "r²SCAN, half a hole": 538.7, "LAK, whole hole": 538.44}}, "absorption_with_the_defect": {"cross-section_in_Mb_at_every_0.5_eV_from_528_eV": {"r²SCAN, whole hole": "0.00 0.00 0.00 0.00 0.00 0.01 0.08 0.19 0.39 0.72 0.94 0.93 0.92 0.89 0.83 0.87 0.81 0.64 0.59 0.57 0.56 0.54 0.52 0.52 0.50 0.49 0.52 0.51 0.43 0.36 0.36 0.39 0.39 0.35 0.36 0.41 0.45 0.44 0.43 0.41 0.44", "r²SCAN, half a hole": "0.00 0.00 0.00 0.00 0.00 0.02 0.09 0.24 0.47 0.71 0.88 0.98 1.00 0.93 0.94 1.03 0.93 0.81 0.77 0.74 0.72 0.69 0.65 0.62 0.62 0.64 0.66 0.57 0.46 0.44 0.45 0.45 0.41 0.39 0.44 0.50 0.52 0.49 0.45 0.46 0.51", "LAK, whole hole": "0.00 0.00 0.00 0.00 0.00 0.03 0.13 0.25 0.49 0.81 0.89 0.81 0.87 0.86 0.80 0.84 0.76 0.61 0.56 0.53 0.53 0.52 0.51 0.50 0.48 0.47 0.50 0.50 0.42 0.34 0.34 0.37 0.38 0.35 0.35 0.40 0.44 0.43 0.42 0.40 0.43"}, "peaks_in_eV_(and_Mb)": {"r²SCAN, whole hole": "533.1 (0.95), 535.6 (0.87), 541.2 (0.53), 543.7 (0.39), 546.1 (0.45)", "r²SCAN, half a hole": "533.8 (1.00), 535.5 (1.03), 540.9 (0.67), 545.9 (0.52)", "LAK, whole hole": "532.8 (0.90), 534.2 (0.88), 535.5 (0.85), 541.2 (0.51), 543.8 (0.38), 546.1 (0.44)"}, "edge_eV": {"r²SCAN, whole hole": 531.7, "r²SCAN, half a hole": 531.53, "LAK, whole hole": 531.5}, "mean_energy_eV": {"r²SCAN, whole hole": 538.55, "r²SCAN, half a hole": 538.65, "LAK, whole hole": 538.47}}, "change_from_the_perfect_film_eV": {"edge": {"r²SCAN, whole hole": 0.0, "r²SCAN, half a hole": 0.02, "LAK, whole hole": -0.14}, "mean energy": {"r²SCAN, whole hole": 0.07, "r²SCAN, half a hole": -0.05, "LAK, whole hole": 0.03}}, "run_times": ["r²SCAN ground state, with core levels and field gradients, in VASP, 2 runs (161 to 162 atoms): 559 to 637 s each on 16 vCPUs (Intel Xeon).", "r²SCAN single point with a core hole, and its absorption at that density, in VASP, 2 runs (161 to 162 atoms): 1,759 to 2,393 s each on 16 vCPUs (AMD EPYC, Intel Xeon).", "r²SCAN single point with half a core hole, and its absorption at that density, in VASP, 2 runs (161 to 162 atoms): 2,526 to 2,586 s each on 16 vCPUs (AMD EPYC, Intel Xeon).", "LAK single point with a core hole, and its absorption at that density, in VASP, 2 runs (161 to 162 atoms): 1,875 to 1,997 s each on 16 vCPUs (AMD EPYC, Intel Xeon).", "LAK ground state, with core levels and field gradients, in VASP, 2 runs (161 to 162 atoms): 962 to 1,076 s each on 16 vCPUs (AMD EPYC, Intel Xeon)."]}